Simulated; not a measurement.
{"formula": "Ni3Pb2Se2", "space_group": "R-3m", "property": "relaxed structure and formation energy", "method": {"name": "r²SCAN", "program": "dft", "known_error": "On magnetic metals in our tests, it missed measured formation enthalpies by 0.08 eV per atom and volumes by 2% on average. Its competing phases and elements may have used any of our builds. Put on one zero, their energies agreed within 0.13 meV per atom in nine of ten, but about one magnetic run in fifty ended in another state."}, "notes": ["A learned potential took the relaxation's first steps, and DFT finished it. No distortion of lower symmetry was looked for, except any that an order of spins or orbitals brings, so the crystal may be unstable against one.", "The values with spin–orbit coupling rest on a further run, with no atom moved and the spins started along c. All the others leave it out. In our tests on four compounds of Pb, formation energies lay 0.12 eV per atom below measured enthalpies on average without the coupling, and 0.03 below with it.", "The hull is built from a list of measured and predicted phases of these elements, in the same method. Most of those were relaxed by a learned potential and then loosely by DFT, which in a few left the potential's cell as it was.", "In our tests the cohesive energies of 22 transition metals missed by 0.4 eV per atom on average, and a compound carries its elements' errors in proportion.", "Without spin–orbit coupling, which lowers free atoms of Tl, Pb, Bi and Po, the cohesive energy is too high.", "The states at the Fermi level are averaged over about 0.1 eV.", "A label such as Pb1 counts that element's sites, in the structure's order.", "The formation energy is relative to ferromagnetic fcc Ni, fcc Pb and trigonal Se.", "Our list of phases has no other structure of this formula, so none was compared."], "caution": "Some of these results are doubtful; see the notes after them.", "values": {"formation_energy_eV_per_atom": -0.271, "energy_above_hull_meV_per_atom": 115, "cohesive_energy_eV_per_atom": 3.79, "band_gap_eV": 0.0, "states_at_fermi_level_per_eV_per_atom": 0.48, "unenhanced_sommerfeld_coefficient_mJ_per_K2_per_mol_of_atoms": 1.14, "density_g_per_cm3": 9.39, "volume_Å3_per_atom": 18.91, "magnetic_order": "ferromagnetic", "kind_of_order_is_decided_in_this_method": false, "net_moment_μB_per_formula_unit": 0.31, "formation_energy_with_spin_orbit_eV_per_atom": -0.238, "band_gap_with_spin_orbit_eV": 0.0, "dimensions_of_bonding": 3, "is_polar": false, "nearest_neighbours_Å": {"Ni–Se": 2.28, "Ni–Pb": 2.83}, "neighbours": {"Ni": "2 Se at 2.28 Å (180° apart), 4 Ni at 2.83 Å and 4 Pb (2 at 2.83 and 2 at 2.89 Å)", "Pb1": "6 Ni at 2.89 Å and 6 Se at 3.36 Å [2 more Se at 3.99 Å]", "Pb2": "6 Ni at 2.83 Å and 2 Se at 3.18 Å [6 more Se at 3.64 Å]", "Se": "3 Ni at 2.28 Å and 4 Pb (1 at 3.18 and 3 at 3.36 Å) [distorted SeNi₃ trigonal pyramid]"}, "lowest_mixture_of_other_formulas": [{"formula": "PbSe", "space_group": "Fm-3m", "share_of_atoms": 0.571, "formation_energy_eV_per_atom": -0.676, "structure_is_from": "the Materials Project"}, {"formula": "Ni", "share_of_atoms": 0.429}], "energy_above_that_mixture_meV_per_atom": 115}, "measured": ["Measured at an unlisted temperature: a = 5.617 Å and c = 14.286 Å (Zeitschrift für Kristallographie 212, 136, 1997; COD 8104159). The relaxed volume is 1.7% larger. In the measured cell, the relaxed fractional coordinates put every atom within 0.04 Å of its measured place.", "Measured: volume 18.59 Å³/atom (diffraction)."], "structure": {"cell": {"a": 5.657, "c": 14.326}, "sites": [["Ni", "9d", 0.5, 0, 0.5], ["Pb", "3a", 0, 0, 0], ["Pb", "3b", 0, 0, 0.5], ["Se", "6c", 0, 0, 0.2782]], "relaxed_in": "r²SCAN", "before_relaxation": {"source": "a measured one from the Crystallography Open Database", "space_group": "R-3m", "cell": {"a": 5.617, "c": 14.286}, "sites": [["Ni", "9d", 0.5, 0, 0.5], ["Pb", "3a", 0, 0, 0], ["Pb", "3b", 0, 0, 0.5], ["Se", "6c", 0, 0, 0.2809]]}}, "notes_on_the_results": {"notes": ["Through its 6 Se, Pb1 shares edges with 6 Pb, and corners with 6 Pb (Pb–Se–Pb 76°). Through its 2 Se, Pb2 shares corners with 6 Pb (Pb–Se–Pb 76°). That count leaves out Ni.", "The relaxed crystal is itself among the listed phases, one from the Materials Project, and the Materials Project or the COD lists a sample in its space group.", "The magnetic order is undecided, since the lowest states are too close to rank with confidence. DFT often gives a metal weak moments that the real one lacks, so this one's may not be real.", "Its states at the Fermi level have no value with spin–orbit coupling, since the ground state and the further runs with it and without it don't all have the same net moment, which may or may not be the coupling's doing.", "The moments vanish in a run with spin–orbit coupling, so the magnetic order that is given may exist only without it."]}, "run_times": {"relaxation_and_ground_state": ["r²SCAN single point, 9 runs (7 atoms): from 8 s (7×7×7 k-mesh, light settings) to 28 s (9×9×9 k-mesh, spin-polarised) on 4 vCPUs (AMD EPYC), summing to 2.4 min.", "r²SCAN single point, 5 runs (spin-polarised, light settings): from 12 s (7 atoms, 7×7×7 k-mesh) to 28 s (14 atoms, 216 k-points) on 16 vCPUs (AMD EPYC), summing to 96 s.", "r²SCAN relaxation (7 atoms, 7×7×7 k-mesh, spin-polarised, 6 steps): 14 s on 16 vCPUs (AMD EPYC).", "r²SCAN single point with band energies (7 atoms, 9×9×9 k-mesh, bands at 189 k-points, spin-polarised): 18 s on 16 vCPUs (AMD EPYC).", "r²SCAN single point with density of states (7 atoms, 5×5×5 k-mesh, 10×10×10 k-mesh for the density of states, spin-polarised): 26 s on 16 vCPUs (AMD EPYC).", "r²SCAN+SOC single point with density of states, 3 runs (7 atoms, 5×5×5 k-mesh, 10×10×10 k-mesh for the density of states): 3.0 to 3.1 min each on 16 vCPUs, summing to 9.2 min.", "Together these used 3.3 vCPU-hours."]}}